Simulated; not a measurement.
{"formula": "CaLaAgS3", "space_group": "Cmcm", "property": "band gap", "method": {"name": "HSE06, without phonons or spin–orbit coupling, but for the values that name the coupling", "program": "dft", "known_error": "In our tests on 80 compounds of Cu or Ag, HSE06 missed the measured gap by 0.35 eV on average, and was usually too narrow."}, "notes": ["HSE06's band edges were sought on its k-mesh, at points where the ground state's bands lie at or near their edges, and where its own levels pointed to a narrower gap. So a place that symmetry doesn't fix is usually taken from those bands, and is only rough.", "Coordinates of k are in the reciprocal axes of the conventional cell."], "values": {"band_gap_eV": 2.63, "gap_type": "indirect", "valence_top_at": "Γ", "conduction_bottom_at": "zone-boundary point k = (0, 1, 0)", "least_direct_gap_eV": 2.82, "least_direct_gap_at": "near k = (0, 0.51, 0)", "band_gap_with_spin_orbit_eV": 2.63}, "structure": {"cell": {"a": 4.048, "b": 12.993, "c": 10.908}, "sites": [["Ag", "4c", 0, 0.4826, 0.25], ["Ca", "4c", 0, 0.758, 0.25], ["La", "4a", 0, 0, 0], ["S", "4c", 0, 0.1014, 0.25], ["S", "8f", 0, 0.3555, 0.0776]], "relaxed_in": "r²SCAN", "starting_structure": "a calculated one from the Alexandria database"}, "ground_state": {"method": "r²SCAN", "program": "dft", "energy_above_hull_meV_per_atom": 113, "band_gap_eV": 2.16, "magnetic_order": "none"}, "notes_on_the_results": {"notes": ["Spin–orbit coupling doesn't change the gap in r²SCAN on this structure, and so is taken not to change HSE06's."]}, "run_times": {"this_property": ["HSE06 single point with band energies (12 atoms, 48 k-points, bands at 2 k-points): 24 s on 16 vCPUs (AMD EPYC).", "r²SCAN+SOC single point with band energies (12 atoms, 48 k-points, with a search for the band edges over many further k-points): 23 s on 16 vCPUs (AMD EPYC).", "Together these used 13 vCPU-minutes.", "Of these, the runs added for a study of the band edges with spin–orbit coupling (methods run: r²SCAN+SOC) used 6.1 vCPU-minutes.", "A calculation may also rest on runs that weren't added for it."]}}